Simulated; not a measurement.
{"formula": "Hg2ZnS3", "space_group": "Cmc2_1", "property": "electronic permittivity and Born charges", "method": {"name": "HSE06 perturbation theory, with the ions held, on the structure from r²SCAN", "program": "dft", "known_error": "In our tests of HSE06 on 19 crystals without moments, the electronic permittivity was typically 2% from the measured one, and at worst 35% too low."}, "notes": ["The indices and the reflectance, at normal incidence, hold well below the gap and above the vibrations, and the polarisability is by Clausius and Mossotti's relation. A single permittivity is a mean over directions, and the single index and the reflectance follow from the mean electronic permittivity. The principal indices are listed lowest first, and the birefringence is their spread.", "Tensors have x along a and y in the plane of a and b, and a Born tensor is that of the atom at its site's listed position, with a row for each direction of the field. An element's sites are numbered in the structure's order.", "The structure's stability wasn't tested in HSE06.", "The values leave out spin–orbit coupling."], "caution": "Some of these results are doubtful; see the notes after them.", "structure": {"cell": {"a": 12.163, "b": 7.035, "c": 6.626}, "sites": [["Hg", "8b", 0.1621, 0.1712, 0], ["Zn", "4a", 0, 0.3397, 0.4985], ["S", "4a", 0, 0.3579, 0.8524], ["S", "8b", 0.1558, 0.1774, 0.3876]], "relaxed_in": "r²SCAN", "starting_structure": "a calculated one from the Alexandria database"}, "values": {"electronic_permittivity": 6.63, "refractive_index": 2.58, "principal_refractive_indices": [2.573, 2.573, 2.579], "birefringence": 0.006, "reflectance_below_the_gap": 0.194, "electronic_polarisability_Å3_per_formula_unit": 22.1, "electronic_permittivity_tensor": [[6.62, 0, 0], [0, 6.65, 0], [0, 0, 6.62]], "born_charges_e": [{"site": "Hg", "mean": 2.61, "tensor": [[2.57, -0.15, 0.14], [0.18, 2.58, -0.08], [-0.16, 0.1, 2.67]]}, {"site": "Zn", "mean": 2.1, "tensor": [[2.11, 0, 0], [0, 2.07, -0.17], [0, 0.21, 2.14]]}, {"site": "S1", "mean": -2.41, "tensor": [[-2.34, 0, 0], [0, -2.4, 0.02], [0, -0.03, -2.49]]}, {"site": "S2", "mean": -2.46, "tensor": [[-2.46, 0.08, 0], [-0.01, -2.41, -0.01], [0, 0.02, -2.5]]}]}, "ground_state": {"method": "r²SCAN", "program": "dft", "energy_above_hull_meV_per_atom": 27, "magnetic_order": "none"}, "notes_on_the_results": {"notes": ["Where the gap without exact exchange is narrow or closed, as it is here, HSE06's electronic permittivity can be far off.", "The remaining notes are on the crystal's structure and ground state.", "Without spin–orbit coupling, a narrow gap in r²SCAN of a compound of Sb, Te, Hg or Tl can be too wide as well as too narrow."]}, "run_times": {"this_property": ["HSE06 single point (12 atoms, 36 k-points): 30 s on 16 vCPUs (AMD EPYC).", "HSE06 DFPT permittivity and Born charges with their ground state (12 atoms, 36 k-points, 8×8×8 k-mesh for the field's response in a reduced basis, 2×2×2 k-mesh for the exact exchange in that response): 25 min on 32 vCPUs (AMD EPYC).", "Together these used 14 vCPU-hours."]}}